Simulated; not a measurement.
{"formula": "FeHfTaO6", "space_group": "P4_2nm", "property": "magnetic ordering temperature, exchange couplings and magnons", "method": {"name": "r²SCAN+U (U = 2.5 eV on Fe) fit to collinear orders' energies, with a classical Monte Carlo", "program": "The DFT code and UppASD 6.0.2", "known_error": "On oxides and fluorides with a U it was mostly too low, and came within a quarter of the measured ordering temperature for 7 of 9 in our first test but only 1 of 11 in a second, where it gave 0.1 to 2 times the measured one, and it was far too high for a ferromagnetic iodide."}, "notes": ["These values belong to the calculated collinear order, which may well not be the real one, and another order would have others.", "The couplings are from the energies of collinear orders, with the relaxed crystal held. 14 runs were made, in cells of up to 36 atoms. The k-meshes have 24 to 75 points.", "The model leaves out anisotropy, which can hold a collinear order against a small gain.", "The Curie–Weiss temperature is much rougher than an ordering temperature, and can have the wrong sign where couplings compete.", "A coupling's neighbours are the number of such pairs that an atom of its first site has, on average.", "With the same couplings, quantum spins S would have mean-field and Curie–Weiss temperatures (S + 1)/S times as large as these classical ones.", "With a U the couplings and magnons may still be too strong. Classical spins order too low, which can hide that in the temperature.", "The values leave out spin–orbit coupling.", "The remaining notes are on the crystal's structure and ground state.", "In our tests on oxides, the gap in r²SCAN with a U missed measured ones by 0.5 eV on average, and was about as often too wide as too narrow.", "r²SCAN+U can choose the wrong magnetic order, or give one to a crystal that really has none."], "caution": "Some of these results are doubtful; see the notes after them.", "structure": {"cell": {"a": 4.739, "c": 9.316}, "sites": [["Fe", "2a", 0, 0, 0], ["Hf", "2a", 0, 0, 0.3317], ["Ta", "2a", 0, 0, 0.6661], ["O", "4c", 0.1908, 0.1908, 0.8303], ["O", "4c", 0.1962, 0.1962, 0.5076], ["O", "4c", 0.2021, 0.2021, 0.1643]], "relaxed_in": "r²SCAN+U (U = 2.5 eV on Fe)", "starting_structure": "a calculated one from the Alexandria database"}, "values": {"neel_temperature_K": null, "mean_field_temperature_K": null, "curie_weiss_temperature_K": -24, "model_keeps_the_order": false, "magnon_bandwidth_meV": null, "mean_spins_with_what_they_induce_μB": {"Fe": 5.0}, "chief_couplings": [{"pair": "Fe–Fe", "distance_Å": 4.74, "neighbours": 4, "spins": "half opposed", "J_meV": -0.13}, {"pair": "Fe–Fe", "distance_Å": 5.74, "neighbours": 4, "spins": "half opposed", "J_meV": 0.13}, {"pair": "Fe–Fe", "distance_Å": 6.7, "neighbours": 2, "spins": "opposed", "J_meV": -3.11}, {"pair": "Fe–Fe", "distance_Å": 9.32, "neighbours": 2, "spins": "parallel", "J_meV": -0.04}]}, "ground_state": {"method": "r²SCAN+U", "program": "dft", "energy_above_hull_meV_per_atom": 32, "magnetic_order": "antiferromagnetic"}, "notes_on_the_results": {"notes": ["They are fitted to E = −Σ J e·e over pairs of unit vectors, so a positive J favours parallel spins. There are 5 couplings, out to 9.3 Å, which take in those of longer bonds. Of the couplings, 1 is too small to tell from none, and taken as none. The fit has no separate term for 3 bonds within that reach, the shortest at 6.70 Å, so their couplings are either missing or taken in by others. The fit misses the energies by 0.01 meV per spin, where those energies span 6.8 meV per spin.", "All of one atom's couplings add up to: Fe +6.14 meV. In such a sum each counts as positive where it favours this order. In the model, parallel spins lie 6.2 meV per spin above this order, with the structure held.", "Cooled in UppASD, the model ends in a spiral or canted state, 0.08 meV per spin below this order. That gain is 2.5% of the cooled state's energy. In that state the Fe–Fe pairs at 5.74 Å that are opposed in this order have a mean cosine of +0.02, and the Fe–Fe pairs at 5.74 Å that are parallel in this order have a mean cosine of +0.02.", "In a classical Monte Carlo (UppASD) the cooled state orders at 3.2 K, against 24 K in mean field. Since that state isn't the collinear order that was calculated, neither of its temperatures is given as a value. In one direction its order has next to no stiffness, since its layers or chains are hardly coupled or since couplings cancel, and a lone layer or chain of such spins never quite orders. So the Monte Carlo's figure is only an estimate: the temperature at which the order spreads across the finite sample that was simulated, or across one of its layers. Whether and where the real crystal orders would depend on its anisotropy and on quantum fluctuations, which are left out."]}, "run_times": {"this_property": ["r²SCAN+U single point, 5 runs (36 atoms, spin-polarised): from 16 s (24 k-points) to 43 s (36 k-points) on 16 vCPUs, summing to 2.2 min.", "r²SCAN+U single point, 9 runs (spin-polarised): from 25 s (18 atoms, 75 k-points) to 64 s (36 atoms, 32 k-points) on 4 vCPUs (Intel Xeon), summing to 7.0 min.", "UppASD, classical Heisenberg Monte Carlo temperature scan with the model's ground state (4 spins and 24 couplings per cell, supercells of some thousands of spins): 49 s on 16 vCPUs (AMD EPYC).", "Together these used 76 vCPU-minutes."]}}